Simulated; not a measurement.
{"formula": "V8Ga2P", "space_group": "C2/m", "property": "magnetic ground state among collinear orders", "method": {"name": "r²SCAN", "program": "dft", "known_error": "On metals of V to Ni other than oxides and halides in our tests, it told rightly whether a magnet has a net moment or is an antiferromagnet in 82 of 96, made strong magnets' net moments 14% too large on average, and gave moments to 13 of 22 that have no magnetic order. Its competing phases and elements may have used any of our builds. Put on one zero, their energies agreed within 0.13 meV per atom in nine of ten, but about one magnetic run in fifty ended in another state."}, "notes": ["The moments are spins alone, and a site's is that within a sphere whose radius is about 0.4 of its atom's shortest bond.", "A label such as V1 counts that element's sites, in the structure's order.", "Plain r²SCAN's moments in the antiferromagnetic metals that we tested were about right where the measured ones are large, but 1 to 2 μB too high where those are about 2 μB or less. Plain r²SCAN also gives moments, small or large, to many metals that have no magnetic order."], "caution": "Some of these results are doubtful; see the notes after them.", "values": {"magnetic_order": "antiferromagnetic", "kind_of_order_is_decided_in_this_method": true, "net_moment_μB_per_formula_unit": 0.0, "site_moments_μB": {"V1": [0.07, -0.07], "V2": [0.55, -0.55], "V3": [0.05, -0.05], "V4": [0.18, -0.18]}, "list_of_orders": [{"order": "the ground state's order (spins opposed in all of the V4–V4 pairs at 2.75 Å and all of the V2–V2 pairs at 3.30 Å)", "energy_meV_per_magnetic_atom": -2.6}, {"order": "spins opposed in all of the V2–V2 pairs at 3.30 Å (0.5 μB on only 1/4 of the V)", "energy_meV_per_magnetic_atom": -0.8}, {"order": "parallel spins", "energy_meV_per_magnetic_atom": 0}, {"order": "spins opposed in all of the V1–V1 pairs at 2.44 Å, all of the V3–V3 pairs at 2.68 Å, all of the V4–V4 pairs at 2.75 Å and all of the V2–V2 pairs at 3.30 Å (0.2 to 0.6 μB on V)", "energy_meV_per_magnetic_atom": 1.4}]}, "structure": {"cell": {"a": 14.315, "b": 4.328, "c": 4.717, "beta": 95.2}, "sites": [["V", "4i", 0.0853, 0, 0.5213], ["V", "4i", 0.1715, 0, 0.0925], ["V", "4i", 0.2674, 0, 0.6645], ["V", "4i", 0.4563, 0, 0.7489], ["Ga", "4i", 0.3514, 0, 0.2143], ["P", "2a", 0, 0, 0]], "relaxed_in": "r²SCAN", "starting_structure": "a calculated one from the Alexandria database"}, "ground_state": {"method": "r²SCAN", "program": "dft", "energy_above_hull_meV_per_atom": 105}, "notes_on_the_results": {"notes": ["By their coarse meshes of k-points, the list's energies can be several meV off.", "Spins are opposed in all of the V2–V2 pairs at 3.29 Å and in none at 4.33 Å.", "This is the lowest state found from 45 collinear starts. The list's distances and energies, per magnetic atom, are from rougher runs with fewer k-points, on the structure relaxed from parallel spins. With the two compared states relaxed and with the full k-points, this state lies 4.0 meV per magnetic atom below parallel spins. The list leaves out further states, from +3.3 up. The atoms that count as magnetic here are 1/4 of the V."]}}